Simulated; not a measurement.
{"formula": "Li4Tb3BiSe8", "space_group": "R-3m", "property": "effective masses", "method": {"name": "r²SCAN without spin–orbit coupling or phonons, as the bare bands' conductivity masses, averaged over each edge's carriers at 300 K", "program": "Our DFT code and BoltzTraP2 26.3.1", "known_error": "Without spin–orbit coupling, masses in compounds of Tl, Pb, Bi, Po or At can be far off, and in our tests on two lead chalcogenides were about four times the measured ones or more."}, "notes": ["A carrier's mass is the harmonic mean over directions.", "The distance to the next band is the least at one k-point, among the states within 0.1 eV of the edge.", "Spin–orbit coupling on its heavy atoms can change the masses markedly.", "Real 4f levels, which are left out, can lie within the gap, and then take the place of a band edge.", "The calculated cell is nearly 4 copies of a smaller one. That folds the bands, so the next band can be the same one, brought from another wavevector.", "The remaining notes are on the crystal's structure and ground state.", "Tb is calculated as trivalent, with its 4f electrons held in the core, so their moment and levels are left out. Its PAW file is pslibrary's, regenerated with an added f projector that was set by agreement with VASP.", "Without spin–orbit coupling, the gap in r²SCAN of a compound of Pb, Bi or Po can be far wider than the real one, as it is in PbTe and Bi₂Te₃.", "With spin–orbit coupling a gap in r²SCAN is usually too narrow, so it needn't be nearer the real one than the gap without.", "The ground state's values with spin–orbit coupling are our DFT code's without it, plus the changes that VASP finds in r²SCAN, since our DFT code can't add it with our PAW files that hold 4f electrons in the core."], "caution": "The crystal's structure or ground state is in some doubt; see the notes after the results.", "structure": {"cell": {"a": 8.183, "c": 19.551}, "sites": [["Li", "3a", 0, 0, 0], ["Li", "9e", 0.5, 0, 0], ["Tb", "9d", 0.5, 0, 0.5], ["Bi", "3b", 0, 0, 0.5], ["Se", "6c", 0, 0, 0.2502], ["Se", "18h", 0.1644, 0.8356, 0.0816]], "relaxed_in": "r²SCAN", "starting_structure": "a calculated one from the Alexandria database"}, "values": {"electron_mass_mₑ": 0.58, "electron_masses_by_direction_mₑ": {"in the ab plane": 0.54, "along c": 0.68}, "electron_density_of_states_mass_mₑ": 0.96, "effective_density_of_conduction_states_at_300_K_per_cm3": 2.4e+19, "distance_to_the_next_conduction_band_eV": 0.0, "hole_mass_mₑ": 0.71, "hole_masses_by_direction_mₑ": {"in the ab plane": 0.65, "along c": 0.87}, "hole_density_of_states_mass_mₑ": 2.2, "effective_density_of_valence_states_at_300_K_per_cm3": 8.3e+19, "distance_to_the_next_valence_band_eV": 0.13}, "ground_state": {"method": "r²SCAN", "program": "our DFT code", "energy_above_hull_meV_per_atom": 4, "magnetic_order_without_4f_moments": "none"}, "notes_on_the_results": {"notes": ["Two bands meet at the conduction bottom, to within 5 meV.", "The remaining notes are on the crystal's structure and ground state.", "The ground state's band edges weren't searched for again with spin–orbit coupling, so its gap with that may be too wide."]}, "run_times": {"this_property": ["Our DFT code, r²SCAN single point with band energies (16 atoms, 3×3×3 k-mesh, bands at 19 k-points): 25 s on 4 vCPUs (Intel Xeon).", "Our DFT code, r²SCAN single point with band energies, 5 runs (16 atoms, 3×3×3 k-mesh): from 19 s (bands at 129 k-points) to 37 s (bands at 320 k-points) on 16 vCPUs (Intel Xeon), summing to 2.3 min.", "BoltzTraP2, band interpolation and Boltzmann transport (16 atoms, 7 bands, 629 irreducible k-points): 9 s on 4 vCPUs (AMD EPYC).", "Together these used 39 vCPU-minutes."]}}